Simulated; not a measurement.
{"formula": "Sr2(CN2)F2", "space_group": "P-3m1", "property": "lattice thermal conductivity", "of": {"temperature_K": 600}, "method": {"name": "the phonons' Boltzmann equation with three-phonon, four-phonon and isotope scattering, and wave-like tunnelling between branches, on forces from r²SCAN", "program": "The DFT code, phono3py 4.13 and FourPhonon 1.3, with our own scripts for the force constants", "known_error": "In our test of r²SCAN near 300 K on 7 crystals with such strongly damped phonons, it was typically a factor of 1.4 from the measured value, and mostly too low."}, "notes": ["The crystal is taken as perfectly ordered, and any mixing of its elements on one kind of site, as in a solid solution, would usually lower the conductivity, and greatly if their masses differ widely.", "The conductivity is a mean over directions, for the perfect lattice as it is at 0 K, whether or not that survives to this temperature.", "The force constants were fitted to the forces in 114 randomly displaced supercells, with Born charges found by perturbation theory with r²SCAN.", "The strongest bonds set the cubic forces' share, which says little of a loosely held atom.", "The carriers' medians are weighted by the heat that each mode carries, and that of the free path needn't be the product of the other two. These medians follow whichever modes still carry the heat, so more scattering can raise them.", "Branches are counted from the lowest at each wavevector.", "The phonons' mesh has 1,575 wavevectors, and a listed mode's share of the heat is that of all its equivalent wavevectors together. The modes nearest Γ also stand for the longer waves that the mesh misses, so their shares, and those of the lowest frequencies, depend on the mesh. The four-phonon rates are sampled at random, so the lifetime and share of a mode that is scattered mostly that way can be far off.", "Tunnelling between branches is in the conductivity, and is left out of the shares of the heat and of the medians.", "Wavevectors q are in the reciprocal axes of the conventional cell.", "The remaining notes are on the crystal's structure and ground state.", "The gap in r²SCAN is typically 20 to 30% too narrow, by our tests."], "caution": "Some of these results are doubtful; see the notes after them.", "structure": {"cell": {"a": 4.032, "c": 8.355}, "sites": [["Sr", "2d", "1/3", "2/3", 0.2963], ["C", "1a", 0, 0, 0], ["N", "2c", 0, 0, 0.1472], ["F", "2d", "1/3", "2/3", 0.5962]], "relaxed_in": "r²SCAN", "starting_structure": "a calculated one, made by putting other elements into a structure from the Materials Project or the Crystallography Open Database and relaxing it with the learned potential PET-OMat"}, "values": {"conductivity_W_per_m_K": 2.0, "conductivity_by_axis_W_per_m_K": {"a": 2.3, "b": 2.3, "c": 1.6}, "isotopically_pure_conductivity_W_per_m_K": 2.0, "conductivity_in_100_nm_grains_W_per_m_K": 1.8, "conductivity_by_axis_within_one_100_nm_grain_W_per_m_K": {"a": 2.0, "b": 2.0, "c": 1.5}, "frequency_below_which_heat_is_carried_in_100_nm_grains_cm-1": {"50%": 83, "90%": 171}, "percent_of_heat_by_the_lowest_three_branches_in_100_nm_grains": 65, "lattice_thermal_diffusivity_mm2_per_s": 0.92, "isochoric_heat_capacity_MJ_per_m3_K": 2.22, "heat_carriers": {"median_free_path_nm": 4.9, "median_speed_km_per_s": 2.7, "median_lifetime_ps": 1.8, "percent_of_heat_capacity_that_carries_half_the_heat": 2.9}, "frequency_below_which_heat_is_carried_cm-1": {"50%": 76, "90%": 164}, "percent_of_heat_by_frequency_cm-1": {"0 to 25": 7, "25 to 50": 23, "50 to 75": 19, "75 to 100": 17, "100 to 125": 12, "125 to 150": 8, "150 to 175": 5, "175 to 200": 2, "200 to 225": 2, "over 225": 3}, "percent_of_heat_by_branch": {"1": 17, "2": 30, "3": 22, "4": 10, "5": 9, "6": 6, "7 to 21": 7}, "modes_that_carry_the_most_heat": [{"branch": 3, "at": "q = (1/15, 0, 0)", "equivalent_wavevectors": 6, "frequency_cm-1": 33, "speed_km_per_s": 5.2, "lifetime_ps": 17, "percent_of_heat": 6.5}, {"branch": 2, "at": "q = (1/15, 0, 0)", "equivalent_wavevectors": 6, "frequency_cm-1": 18, "speed_km_per_s": 2.8, "lifetime_ps": 31, "percent_of_heat": 3.5}, {"branch": 3, "at": "q = (1/15, 1/15, 0)", "equivalent_wavevectors": 6, "frequency_cm-1": 57, "speed_km_per_s": 5.0, "lifetime_ps": 6.8, "percent_of_heat": 1.8}, {"branch": 2, "at": "q = (1/15, 1/15, 1/7)", "equivalent_wavevectors": 12, "frequency_cm-1": 32, "speed_km_per_s": 2.8, "lifetime_ps": 9.2, "percent_of_heat": 1.5}, {"branch": 3, "at": "q = (1/15, 0, 1/7)", "equivalent_wavevectors": 6, "frequency_cm-1": 41, "speed_km_per_s": 4.6, "lifetime_ps": 5.0, "percent_of_heat": 1.3}, {"branch": 1, "at": "q = (1/15, 0, 0)", "equivalent_wavevectors": 6, "frequency_cm-1": 9, "speed_km_per_s": 1.9, "lifetime_ps": 24, "percent_of_heat": 1.3}, {"branch": 3, "at": "q = (0, 0, 1/7)", "equivalent_wavevectors": 2, "frequency_cm-1": 34, "speed_km_per_s": 5.9, "lifetime_ps": 7.8, "percent_of_heat": 1.3}, {"branch": 3, "at": "q = (0, 1/15, 1/7)", "equivalent_wavevectors": 6, "frequency_cm-1": 42, "speed_km_per_s": 4.7, "lifetime_ps": 4.6, "percent_of_heat": 1.3}], "heat_capacity_weighted_anharmonic_linewidth_percent_of_frequency": 7.4, "that_linewidth_without_four_phonon_scattering_percent": 2.8, "cubic_forces_at_classical_thermal_displacements_percent_of_harmonic": 25, "four_phonon_percent_of_heat_carrying_phonons_scattering": 39, "tunnelling_percent_of_conductivity": 17}, "ground_state": {"method": "r²SCAN", "program": "dft", "energy_above_hull_meV_per_atom": 7, "magnetic_order": "none"}, "notes_on_the_results": {"notes": ["The conductivity would be 104% higher without four-phonon scattering, and 2% lower in the relaxation-time approximation. The rise without four-phonon scattering is more than those collisions' share suggests, partly since it rests on modes with little other scattering, which are sampled coarsely.", "Our own correction for the longest sound waves, which phono3py's mesh samples poorly, gives 7% of the conductivity.", "The grains' walls are taken to scatter every phonon. The conductivity in grains includes 0.34 W/(m K) of tunnelling, which was calculated again with the walls' scattering added to the modes' widths. The values by axis within one grain include tunnelling.", "Tunnelling isn't calculated again for the mean values without four-phonon scattering and with one isotope of each element, but is held at 0.34 W/(m K).", "By the fitted force constants, the lowest optical mode at Γ is 73 cm⁻¹, moving the atoms mostly perpendicular to c, with 80% of its kinetic energy on Sr and 13% on N; and the lowest mode of the waves that double the cell, at A, is 17 cm⁻¹, moving the atoms mostly perpendicular to c, with 72% of its kinetic energy on Sr, 15% on F and 13% on N. Under 40 cm⁻¹ the fit can be off by tens of cm⁻¹, and can hide a weak instability. A mode can be low because its atoms are heavy, so these shares needn't show which atom is held most loosely.", "At 600 K its phonons are strongly damped. Heat then also shifts their frequencies, which is left out, and can change the value by a third or more.", "The widths and the four-phonon share may be too high, and the conductivity too low, since the crystal has stiff bonds, with phonons up to 2176 cm⁻¹, and where such bonds swing, as in a molecular ion, this method can overstate four-phonon scattering.", "In its harmonic spectrum, by frozen waves, a mode at Γ or on the zone's boundary is too soft, beside the calculation's noise, to be sure of its frequency or that it's real."]}, "run_times": {"this_property": ["Drawing of randomly displaced supercells: 1 s on 4 vCPUs (AMD EPYC).", "r²SCAN single point, 118 runs: from 6 s (21 atoms, 12 k-points) to 20 s (35 atoms, 12 k-points) on 4 vCPUs (AMD EPYC), summing to 23 min.", "r²SCAN DFPT permittivity and Born charges with their ground state (7 atoms, 108 k-points, further k-points of its own for the field's response): 12 s on 4 vCPUs (AMD EPYC).", "phono3py and FourPhonon, phonon Boltzmann transport with three-phonon scattering and randomly sampled four-phonon processes, after a fit of force constants to given forces (7 atoms, 1,575 three-phonon q-points): 6.4 min on 16 vCPUs (AMD EPYC).", "Together these used 3.2 vCPU-hours."]}}